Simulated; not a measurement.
{"formula": "FeCo7Ni4", "space_group": "P-1", "property": "relaxed structure and formation energy", "method": {"name": "r²SCAN", "program": "dft", "known_error": "On magnetic metals in our tests, it missed measured formation enthalpies by 0.08 eV per atom and volumes by 2% on average. Its competing phases and elements may have used any of our builds. Put on one zero, their energies agreed within 0.13 meV per atom in nine of ten, but about one magnetic run in fifty ended in another state."}, "notes": ["A learned potential took the relaxation's first steps, and DFT finished it. No distortion of lower symmetry was looked for, except any that an order of spins or orbitals brings, so the crystal may be unstable against one.", "The hull is built from a list of measured and predicted phases of these elements, in the same method. Most of those were relaxed by a learned potential and then loosely by DFT, which in a few left the potential's cell as it was.", "In our tests the cohesive energies of 22 transition metals missed by 0.4 eV per atom on average, and a compound carries its elements' errors in proportion.", "The states at the Fermi level are averaged over about 0.1 eV.", "A label such as Co1 counts that element's sites, in the structure's order.", "The formation energy is relative to ferromagnetic bcc Fe, ferromagnetic fcc Co (lower in r²SCAN than its usual form) and ferromagnetic fcc Ni.", "Our list of phases has no other structure of this formula, so none was compared.", "r²SCAN puts the magnetic metals Cr, Fe and Co too low in energy beside many of their compounds, so one that has been made can seem unstable, most of all where that element is among its competing phases. In our tests, the formation energies of CoSb, Co₂P, Zr₂Co, HfCo₂, FeGe, FeSi and Cr₃Si lay about 0.1 to 0.2 eV per atom above measured ones, but those of Pt's alloys with Cr or Fe (CrPt₃, FePt, FePt₃ and Fe₃Pt) lay about as far below.", "r²SCAN can give a metal moments that are too large, or that the real one lacks, and can choose the wrong order."], "values": {"formation_energy_eV_per_atom": -0.01, "energy_above_hull_meV_per_atom": 46, "cohesive_energy_eV_per_atom": 4.71, "band_gap_eV": 0.0, "states_at_fermi_level_per_eV_per_atom": 0.71, "unenhanced_sommerfeld_coefficient_mJ_per_K2_per_mol_of_atoms": 1.67, "density_g_per_cm3": 8.93, "volume_Å3_per_atom": 10.9, "magnetic_order": "ferromagnetic", "kind_of_order_is_decided_in_this_method": true, "net_moment_μB_per_formula_unit": 18.94, "dimensions_of_bonding": 3, "is_polar": false, "nearest_neighbours_Å": {"Co–Ni": 2.39, "Co–Co": 2.41, "Fe–Co": 2.41, "Fe–Ni": 2.41}, "neighbours": {"Fe": "12 Co at 2.41 to 2.86 Å and 2 Ni at 2.41 Å", "Co1": "6 Co (2 at 2.42 and 4 at 2.43 Å), 6 Ni (2 at 2.42, 2 at 2.84 and 2 at 2.85 Å) and 2 Fe at 2.69 Å", "Co2": "1 Fe at 2.41 Å, 4 Co (3 at 2.42 and 1 at 2.46 Å) and 6 Ni at 2.42 to 2.69 Å", "Co3": "4 Ni (2 at 2.39 to 2.43 and 2 at 2.82 to 2.83 Å), 6 Co at 2.41 to 2.71 Å and 2 Fe at 2.42 and 2.43 Å", "Co4": "5 Co (1 at 2.41, 2 at 2.42 and 2 at 2.44 Å), 6 Ni at 2.44 to 2.72 Å and 2 Fe at 2.86 Å", "Ni1": "1 Fe at 2.41 Å, 9 Co at 2.42 to 2.83 Å and 3 Ni (2 at 2.44 and 1 at 2.46 Å)", "Ni2": "10 Co at 2.39 to 2.85 Å and 3 Ni (2 at 2.44 and 1 at 2.45 Å)"}, "lowest_mixture_of_other_formulas": [{"formula": "Co3Ni", "space_group": "P6_3/mmc", "share_of_atoms": 0.733, "formation_energy_eV_per_atom": -0.021, "structure_is_from": "the Materials Project"}, {"formula": "FeNi3", "space_group": "Pm-3m", "share_of_atoms": 0.2, "formation_energy_eV_per_atom": -0.13, "structure_is_from": "the Materials Project"}, {"formula": "FeCo", "space_group": "Pm-3m", "share_of_atoms": 0.067, "formation_energy_eV_per_atom": -0.219, "structure_is_from": "the Materials Project"}], "energy_above_that_mixture_meV_per_atom": 46}, "structure": {"cell": {"a": 4.046, "b": 5.383, "c": 6.172, "alpha": 77.5, "beta": 85.52, "gamma": 89.97}, "sites": [["Fe", "1a", 0, 0, 0], ["Co", "1c", 0, 0.5, 0], ["Co", "2i", -0.0398, 0.6673, 0.3339], ["Co", "2i", 0.5003, 0.7526, 0.9948], ["Co", "2i", 0.46, 0.9126, 0.337], ["Ni", "2i", -0.0404, 0.1666, 0.3341], ["Ni", "2i", 0.5406, 0.5808, 0.6673]], "relaxed_in": "r²SCAN", "before_relaxation": {"source": "a calculated one from the Alexandria database", "space_group": "P-1", "cell": {"a": 4.291, "b": 5.028, "c": 6.565, "alpha": 78.9, "beta": 71.78, "gamma": 89.96}, "sites": [["Fe", "1a", 0, 0, 0], ["Co", "1c", 0, 0.5, 0], ["Co", "2i", 0.0028, 0.6654, 0.3323], ["Co", "2i", 0.4982, 0.749, 0.9988], ["Co", "2i", 0.4987, 0.9163, 0.3317], ["Ni", "2i", 0.0002, 0.1664, 0.3341], ["Ni", "2i", 0.4984, 0.5828, 0.6675]]}}, "run_times": {"relaxation_and_ground_state": ["The learned potential PET-OMat, first guess at the structure, which DFT may not use (12 atoms): 10 s on 4 vCPUs (AMD EPYC).", "r²SCAN single point (12 atoms, 84 k-points, spin-polarised): 37 s on 4 vCPUs (Intel Xeon).", "r²SCAN single point, 57 runs: from 12 s (12 atoms, 360 k-points, light settings) to 1.7 min (24 atoms, 192 k-points, spin-polarised, light settings) on 16 vCPUs, summing to 29 min.", "r²SCAN relaxation, 6 runs (spin-polarised): from 27 s (12 atoms, 300 k-points, 7 steps) to 1.8 min (12 atoms, 648 k-points, 4 steps) on 16 vCPUs, summing to 6.2 min.", "r²SCAN single point with band energies, 3 runs (12 atoms, 648 k-points, spin-polarised): from 40 s to 52 s (both of those: bands at 257 k-points) on 16 vCPUs (AMD EPYC), summing to 2.2 min.", "Together these used 10 vCPU-hours."]}}